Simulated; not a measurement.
{"film": "amorphous In–Ga–Zn oxide (In:Ga:Zn = 2:1:2)", "defect": "a proton", "series": "Protons in whole cells of amorphous In–Ga–Zn oxides, from film to film", "method": "Plane-wave PAW DFT in our DFT code, at the one k-point (¼, ¼, ¼) and at the film's own fixed lattice. r²SCAN found the structures, with the middle of a smooth cutoff at 330 eV in the searches and then at 540 eV. HSE06, DD-PBE0 and HISS are single points at those structures, at 510 eV. DD-PBE0 has 1/ε∞ = 0.265 of exact exchange, by the film's calculated ε∞, and HISS is a double range-separated hybrid. An even number of electrons was relaxed without spin, and then tested for a lower magnetic state in r²SCAN, but not in the hybrids. \"HSE06, relaxed\" has each structure converged again in HSE06. The search alone was at the k-point (½, ½, ½). A site is named by the metals about its O in the perfect film. The proton was relaxed from three starts on every O, and from more on the lower ones, with no anneal of the film. The hydride was relaxed in holes throughout the cell, and again about the lowest. A minimum or a hop wasn't kept if its atoms that move over 0.5 Å are 20 or more, and form a chain across the cell, and so join their own images. A glass can relax for good when it's disturbed. So at low or limiting minima the defect was undone and the film relaxed, and any gain of over 0.05 eV was added back there, and at each minimum that is nearer to that film than to the first. That test can miss a gain, so a low site may still owe some of its depth to one. It can also find a gain that a form hadn't taken, which puts that form too high. At −1, H was also searched throughout the cell as a hydroxyl beside two electrons that metals trap, mostly by drawing two metals together as the O between them made way. That search was at (¼, ¼, ¼), and passed over any form whose undoing left the glass itself lower. Each such form has its own correction for images. It had no hops, so how fast it arises is unknown. The table's energies are r²SCAN single points at 540 eV on the search's structures. An O's lowest minimum may also be one that the search for hops came upon, and the low sites were searched hardest. The cell's lowest were relaxed again at 540 eV. A linear fit of ours, of the hybrids' energies to interatomic distances, then picked any further minima of charge +1 that a hybrid might put under the lowest, and up to three of those were converged too. One was passed over if it lay in another relaxed film, or if its own or a neighbour's undoing showed a gain in r²SCAN, or by that fit one of over half its depth in a hybrid. No value is the fit's. A formation energy has the Fermi level at the same method's conduction edge, with the atoms at rest, counts O from ½O₂ and H from ½H₂, and has Kumagai and Oba's correction for a charge's images, as the mean over the cell's converged structures at that charge. The level is the Fermi level at which the lowest forms that were found at the two charges tie, wherever they lie in the cell. It's counted from that edge, so one in the gap is negative. Lengths, charges and harmonic wavenumbers are r²SCAN's. In, Ga and Zn count as bonded to O within 2.65, 2.35 and 2.5 Å, and to H within 2.45, 2.2 and 2.25. A bond to O is broken or made if it passes that by 0.15 Å on both sides.", "film's_making": "The film is modelled by 7 cubic, periodic and stoichiometric cells of 161 atoms, with no surface and no hydrogen of their own. A learned potential cooled each from a melt, at 10 K/ps from 1,900 to 700 K, at no pressure. 1 more of this film's cells was dropped for beginning to crystallise. r²SCAN relaxed the cells to zero pressure, though a cube keeps a shear stress of about 1 GPa, and aged them: it put a vacancy (neutral, and +2) or a proton at each O, or a hydride beside each metal atom, relaxed, undid that and relaxed again, and kept any form that was over 0.04 eV lower with no O–O or metal–metal bond. A wider search can still find lower ones. A sputtered or ALD film isn't made so, and its structure may differ.", "known_errors": "In six cells of different compositions, r²SCAN's search for the proton went on with more starts at every O and about 70% more hops, which lowered the lowest site in one, by 0.06 eV. An anneal by a learned potential, of 32 ps at up to 900 K, then led to a deeper site in two, by 0.12 and 0.18 eV (9 and 15% of the long-range barrier), or in all six, by up to 0.5, if changes that span the cell count. None of those cells was of lowered density. Some of a site's depth in a hybrid may be a gain of the film's that r²SCAN lacks. The remaining tests were of defects at single sites in such films. Forms in five compositions were relaxed again in cells eight times as large, in r²SCAN at the lower cutoff and with no new search. Some bare vacancies then gave their electrons to the band, and fell by 0.4 to 1.5 eV (30% of r²SCAN's gap or more), so the small cell can hold forms that a film wouldn't. They were all three neutral ones whose filled level lay within 0.3 eV of the conduction edge, three of 13 from there to 0.7, and seven of nine at +1 within 0.6, but none of 13 deeper forms. With electrons kept at the defect, 39 levels moved by 0.05 eV (root mean square; 4% of that gap), and 81 formation energies by 0.06, but 20 others, in which more than five atoms move over 0.5 Å, by 0.18 (15%). At the same structures, 16 r²SCAN levels differed in VASP by 0.04 eV, and 40 formation energies by 0.07 (root mean squares; 3 and 5% of the gap). From each method's conduction edge, 29 levels lay on average 0.57 eV higher in r²SCAN than in the RPA with G₀W₀'s edge, and 0.40 higher in HSE06 (19 and 14% of G₀W₀'s gap). DD-PBE0's and HISS's differed from the RPA's by 2 and 5% of it (root mean squares), though their gaps are 17% wider. Those tests were made before the hydroxyl was searched at −1. With about twice the starts its energy stayed within 0.05 eV at 17 of 24 sites, fell at six, by up to 0.3 eV (about 25% of r²SCAN's gap), and rose at one, by 0.4. A site then also starts from the whole cell's other minima, which lowered about one in eight, by a median of 0.3 eV and up to 1.2. Others may be missed by as much. In cells eight times as large, 20 forms with two electrons trapped beside one H were relaxed again too. Five of the nine whose filled level lay over r²SCAN's conduction edge or within 0.3 eV of it gave them to the band, but none of 11 deeper ones. With their electrons kept, their levels moved by 0.05 eV (root mean square; 3% of r²SCAN's gap). With the hydroxyl, 13 r²SCAN levels differed in VASP by 0.02 eV (2% of the gap), and 11 lay on average 0.57 eV over the RPA's, HSE06's 0.36 over, DD-PBE0's 0.04 under and HISS's 0.06 over (19, 12, 1 and 2% of G₀W₀'s gap). The correction for images puts its whole charge at the H, which by a model of two point charges lowers its level by about 0.02 eV.", "lab_check": "We found no measured thermodynamic level or formation energy of this defect in an amorphous film, so those and their trends with composition are unchecked. r²SCAN and HSE06 make H a shallow donor in crystalline ZnO, In₂O₃ and β-Ga₂O₃, as H or muonium is observed to be, while DD-PBE0 and HISS put its (+1/−1) level 0.3 eV under β-Ga₂O₃'s conduction edge. In dense amorphous InGaZnO₄ each method makes the lowest H⁺ stabler than the lowest H⁻ up to the conduction edge, in all eight cells, and in HSE06 no neutral atom was stable at any of 58 sites, as measured carriers and muons imply. A hydroxyl beside two trapped electrons, which was searched after that check, is stabler than the cell's lowest H⁺ at the edge in one of them in DD-PBE0 and HISS, and in none in r²SCAN or HSE06. With no bar set, H⁻'s filled level there (at the 50 or so sites where it stood out from the valence band) was on average 27% shallower in HSE06 than a measured state that grows with H but may be OH's, and 3 to 6% deeper in HISS and DD-PBE0. Five of hydrogen's harmonic wavenumbers in crystalline ZnO and In₂O₃ were 5.3% from measured ones in r²SCAN (root mean square, with the stretches' anharmonicity taken out), which just misses our bar of 5%. HSE06's gap of amorphous InGaZnO₄ is 21% under measured ones, and DD-PBE0's and HISS's are 8 to 9% over.", "cell": {"name": "cell 2", "atoms": "In28 Ga14 Zn28 O91", "side_Å": 12.71, "film's_density_g/cm³": 6.03, "defects_per_cm³": "5e+20"}, "table_in_r²SCAN": {"columns": "the O and its metals; and at its lowest minimum, H's distances to that O and to the next in Å, the furthest move of an atom of the film in Å, and the energy. Energies are in eV, over the table's lowest.", "rows": ["70 GaZn3 1.007 1.67 0.8 1.00", "71 InGaZn2 0.973 2.11 0.5 1.51", "72 In3Ga 0.976 1.85 0.5 1.57", "73 InGaZn2 0.987 1.91 1.6 0.47", "74 In2GaZn 0.966 2.27 0.4 0.76", "75 In3Ga 0.979 1.86 1.4 0.87", "76 InZn3 1.063 1.42 0.8 0.75", "77 In3Zn 0.965 2.14 0.9 1.12", "78 In3Zn 1.014 1.58 0.8 0.81", "79 InGaZn 0.998 1.77 0.9 1.36", "80 In2Zn 0.985 1.74 0.6 0.00", "81 GaZn2 0.987 1.91 0.3 0.66", "82 InGaZn2 0.993 1.64 0.4 0.20", "83 InGaZn 1.041 1.49 0.6 0.71", "84 In2Zn2 0.997 1.73 0.6 1.23", "85 GaZn2 1.004 1.70 0.4 0.80", "86 GaZn3 0.965 2.36 0.7 0.87", "87 InGaZn2 0.971 2.42 0.6 1.48", "88 In3Zn 1.018 1.60 0.4 1.22", "89 In3Zn 0.980 2.03 1.0 0.95", "90 InGaZn 0.972 2.51 0.2 0.99", "91 In2Zn2 1.027 1.53 1.3 0.70", "92 In3Zn 0.995 1.73 1.3 1.16", "93 In2GaZn 0.974 2.12 0.8 1.05", "94 InGaZn2 0.977 2.37 0.7 1.61", "95 In4 1.003 1.73 0.4 1.90", "96 InZn3 1.062 1.42 0.7 0.60", "97 InGaZn 0.987 1.90 1.1 1.02", "98 InGa2 0.972 2.00 1.1 0.65", "99 In4 1.013 1.71 0.5 2.00", "100 In2Ga 0.974 2.08 0.3 1.64", "101 InGaZn 1.017 1.56 1.1 0.83", "102 In2Zn2 1.016 1.63 0.5 0.90", "103 InGaZn 0.979 1.74 0.9 0.92", "104 Zn3 0.979 1.96 0.2 0.92", "105 In2GaZn 0.980 1.88 0.4 0.62", "106 Ga2Zn 1.038 1.52 0.8 0.95", "107 In3Zn 0.987 1.89 1.6 0.95", "108 In3Ga 0.973 2.18 1.1 1.45", "109 In2GaZn 0.974 2.10 1.1 0.98", "110 In3Ga 0.988 1.98 0.4 1.43", "111 In2Zn2 0.987 1.70 1.7 0.76", "112 In2Zn2 0.991 1.77 0.6 1.44", "113 In3Zn 0.988 1.80 0.9 0.70", "114 InGaZn 0.972 2.44 0.6 0.78", "115 In2GaZn 0.965 2.38 0.8 0.93", "116 In2GaZn 1.003 1.68 0.4 1.19", "117 In4Zn 0.984 1.81 0.5 1.16", "118 In3 0.963 2.75 1.0 0.23", "119 In2GaZn 0.968 2.58 0.5 1.71", "120 InZn2 0.977 2.38 0.8 0.58", "121 Zn4 1.045 1.45 0.8 0.72", "123 In2Ga 0.982 2.06 0.4 0.87", "124 GaZn2 0.970 2.40 0.2 0.91", "125 InZn3 0.988 1.85 0.5 0.48", "126 In2Ga 0.994 1.77 0.6 1.02", "127 InGaZn 1.010 1.60 0.8 0.77", "128 InGaZn2 0.995 1.74 0.9 1.46", "129 In2GaZn 0.999 1.75 0.5 0.61", "130 In2GaZn 0.973 2.28 0.5 1.41", "131 InGaZn2 1.010 1.61 0.8 1.01", "132 InGaZn 0.972 2.21 0.3 0.85", "133 In3 0.993 1.84 0.4 0.62", "134 In2Zn2 1.012 1.57 0.8 0.99", "135 In2Zn2 0.971 2.84 0.9 0.83", "136 In3 0.991 1.81 0.4 0.49", "137 In2GaZn 1.012 1.74 0.6 1.79", "138 GaZn2 0.987 1.93 0.3 0.92", "139 In4 0.973 2.27 0.3 1.11", "140 InGa2Zn 1.077 1.39 0.6 0.89", "141 InZn3 0.976 1.93 0.8 0.89", "142 In2GaZn 0.990 1.77 1.1 1.51", "143 In2Zn2 0.980 2.20 0.8 0.44", "144 InGa2Zn 0.974 2.59 1.1 1.52", "145 In2Zn2 0.994 1.77 1.3 0.81", "146 In3Zn 0.981 1.94 0.7 0.89", "147 Ga2Zn2 0.987 2.10 1.6 1.23", "148 In2Zn2 0.973 2.05 0.5 0.73", "149 In2GaZn 1.011 1.50 0.5 0.77", "150 In3Zn 0.977 2.05 0.4 1.30", "151 In2Ga 0.984 2.01 0.3 0.72", "152 InGa2Zn 0.974 2.24 1.0 1.26", "153 Ga2Zn 0.975 2.18 1.1 0.64", "154 In2GaZn 1.020 1.51 0.5 0.89", "155 In2Zn2 1.006 1.62 0.5 0.71", "156 InGa3 0.991 1.77 0.9 1.04", "157 InGaZn 0.989 1.78 0.6 0.89", "158 In2Ga 0.983 1.93 0.4 1.56", "159 InGaZn 0.971 2.30 0.9 0.67", "160 In2Zn2 0.967 2.57 0.7 1.16"], "mean_eV": 0.98, "standard_deviation_eV": 0.38, "mean_by_metals_eV": {"In3": "0.45 at 3 sites", "InZn3": "0.68 at 4 sites", "GaZn2": "0.82 at 4 sites", "InGaZn": "0.89 at 11 sites", "In2Zn2": "0.89 at 12 sites", "In3Zn": "1.01 at 9 sites", "In2GaZn": "1.09 at 13 sites", "InGaZn2": "1.10 at 7 sites", "In2Ga": "1.16 at 5 sites", "InGa2Zn": "1.22 at 3 sites", "In3Ga": "1.33 at 4 sites", "In4": "1.67 at 3 sites"}}, "O_on_which_no_minimum_was_kept": {"InZn3": 1}, "cell's_gap_eV": {"r²SCAN": 1.16, "HSE06": 2.25, "DD-PBE0": 3.09, "HISS": 3.15, "HSE06, relaxed": 2.33}, "lowest_at_charge_+1": [{"site": "O 80 (In2Zn)", "its_metals_in_the_perfect_film_(and_how_many_O_each_has)": "In at 2.02 Å (4 O), In at 2.08 Å (6 O), Zn at 2.14 Å (5 O)", "hydrogen_is": "a hydroxyl", "hydrogen": [{"nearest_O_Å": 0.985, "next_O_Å": 1.74, "between_those_O_Å": 2.7, "nearest_O's_metals": "In at 2.08 Å (4 O), In at 2.15 Å (6 O)", "Bader_charge_e": 0.61}], "H's_wavenumbers_cm⁻¹": [3322, 1098, 834], "film's_change": {"furthest_move": "O by 0.64 Å", "move_over_0.5_Å": "1 O, 1 In and 1 Zn", "bonds_broken": "1 In–O, 2 Ga–O and 1 Zn–O", "bonds_made": "1 In–O"}, "atoms_within_3.5_Å_xyz": "H 0.00 0.00 0.00; O -0.54 -0.69 -0.45; O 0.90 1.45 0.35; Ga 2.25 0.31 0.86; In -1.01 0.33 -2.20; O 1.76 -1.48 0.99; In 0.40 -2.62 -0.26; Zn -0.39 2.26 1.61; Zn -2.94 0.25 0.65; O -1.91 1.14 2.17; O -0.72 2.33 -1.99; O -2.83 0.88 -1.22; O 1.04 0.22 3.23; In 0.79 3.24 -0.80", "formation_energy_eV": {"r²SCAN": -1.45, "HSE06": -1.36, "DD-PBE0": -1.03, "HISS": -1.22, "HSE06, relaxed": -1.33}}, {"site": "O 80 (In2Zn)", "its_metals_in_the_perfect_film_(and_how_many_O_each_has)": "In at 2.02 Å (4 O), In at 2.08 Å (6 O), Zn at 2.14 Å (5 O)", "hydrogen_is": "a hydroxyl", "hydrogen": [{"nearest_O_Å": 0.989, "next_O_Å": 1.72, "between_those_O_Å": 2.7, "nearest_O's_metals": "In at 2.10 Å (4 O), In at 2.18 Å (6 O)", "Bader_charge_e": 0.61}], "H's_wavenumbers_cm⁻¹": [3233, 1137, 872], "film's_change": {"furthest_move": "In by 0.30 Å"}, "atoms_within_3.5_Å_xyz": "H 0.00 0.00 0.00; O -0.57 -0.71 -0.40; O 0.91 1.40 0.40; Ga 2.11 0.22 1.11; In -1.06 0.27 -2.18; O 1.71 -1.60 1.08; In 0.35 -2.68 -0.19; Zn -0.37 2.24 1.67; Zn -2.73 0.14 0.70; O -1.72 0.99 2.24; O -0.75 2.27 -1.95; O -2.84 0.81 -1.17; O 1.20 0.22 3.10; In 0.75 3.19 -0.75; O 3.41 0.10 -0.58", "formation_energy_eV": {"r²SCAN": -1.45, "HSE06": -1.31, "DD-PBE0": -0.96, "HISS": -1.03, "HSE06, relaxed": -1.27}}], "lowest_H⁻_at_charge_−1,_from_159_starts": [{"hydrogen_is": "H on metal", "hydrogen": [{"nearest_O_Å": 2.43, "its_metals": "In at 1.81 Å (5 O), In at 2.00 Å (5 O)", "Bader_charge_e": -0.43}], "H's_wavenumbers_cm⁻¹": [1515, 1096, 744], "film's_change": {"furthest_move": "O by 0.29 Å"}, "atoms_within_3.5_Å_xyz": "H 0.00 0.00 0.00; In 1.30 0.65 -1.07; In -0.69 1.58 1.02; O 0.46 -2.16 1.02; O 1.05 2.40 0.16; O -2.16 -1.46 -0.62; O -1.62 2.01 -0.81; O 0.51 0.41 2.65; O -0.36 0.22 -2.70; O -2.25 0.33 1.71; O 2.82 -0.46 0.30; Ga -1.09 -2.75 0.07; In -2.37 0.29 -1.77; O 2.01 -1.06 -2.19; Zn 2.34 -0.43 2.15; In 2.16 -2.39 -0.56; O 0.22 -2.87 -1.59; In -1.08 -1.01 2.96", "formation_energy_eV": {"r²SCAN": 0.85, "HSE06": 0.71, "DD-PBE0": 0.33, "HISS": 0.31, "HSE06, relaxed": 0.67}}, {"hydrogen_is": "H on metal", "hydrogen": [{"nearest_O_Å": 2.448, "its_metals": "In at 1.80 Å (5 O), In at 1.96 Å (5 O)", "Bader_charge_e": -0.41}], "H's_wavenumbers_cm⁻¹": [1551, 1129, 716], "film's_change": {"furthest_move": "Zn by 0.65 Å", "move_over_0.5_Å": "1 Zn and 1 O", "bonds_broken": "1 Zn–O", "bonds_made": "1 Zn–O"}, "atoms_within_3.5_Å_xyz": "H 0.00 0.00 0.00; In 1.23 0.63 -1.14; In -0.77 1.52 0.97; O 0.40 -2.21 0.98; O 0.45 0.36 2.59; O 0.85 2.56 -0.03; O -1.74 1.92 -0.84; O -2.21 -1.53 -0.66; O -0.43 0.15 -2.73; O 2.75 -0.48 0.25; O -2.31 0.26 1.66; Ga -1.14 -2.83 0.01; In -2.45 0.20 -1.81; Zn 2.28 -0.49 2.10; O 1.94 -1.10 -2.22; In 2.10 -2.45 -0.61; In -1.13 -1.08 2.91; O 0.16 -2.93 -1.64", "formation_energy_eV": {"r²SCAN": 0.92, "HSE06": 0.81, "DD-PBE0": 0.44, "HISS": 0.47, "HSE06, relaxed": 0.67}}], "level_(+1/−1)_with_H⁻_alone_at_−1,_from_the_conduction_edge_eV": {"r²SCAN": 1.15, "HSE06": 1.04, "DD-PBE0": 0.68, "HISS": 0.77, "HSE06, relaxed": 1.0}, "methods_agree_on_its_sign": true, "lowest_hydroxyls_beside_two_trapped_electrons_at_charge_−1,_from_395_starts": [{"hydrogen_is": "a hydroxyl", "hydrogen": [{"nearest_O_Å": 1.017, "next_O_Å": 1.59, "between_those_O_Å": 2.54, "nearest_O's_metals": "Zn at 1.91 Å (4 O), Zn at 2.03 Å (4 O), In at 2.28 Å (6 O)", "Bader_charge_e": 0.63}], "trapped_electrons": {"of_the_highest_filled_level": "Zn with 3 O has 21% (and gains 0.47 e), In with 3 O has 19% (and gains 0.66 e)", "closest_of_those_metals": "Zn–In at 2.54 Å, against 3.55 in the perfect film"}, "H's_wavenumbers_cm⁻¹": [2716, 1221, 898], "film's_change": {"furthest_move": "O by 4.32 Å", "move_over_0.5_Å": "7 O, 2 Zn and 1 In", "bonds_broken": "3 In–O, 1 Ga–O and 6 Zn–O", "bonds_made": "3 In–O and 3 Zn–O"}, "atoms_within_3.5_Å_xyz": "H 0.00 0.00 0.00; O -0.66 -0.71 -0.30; O 0.78 0.85 1.09; Zn 0.36 -2.35 0.35; In -2.42 0.42 0.60; Zn -1.25 -1.32 -2.02; Zn 2.57 -0.09 0.93; O 1.51 -1.60 1.72; In 0.01 -0.10 2.87; Zn 0.18 2.70 1.03; O -1.85 -0.94 2.12; O -2.30 1.63 -1.12; O -1.76 2.41 1.34; Zn -0.73 2.59 -1.91", "formation_energy_eV": {"r²SCAN": 0.57, "HSE06": 0.31, "DD-PBE0": -0.06, "HISS": -0.2, "HSE06, relaxed": 0.27}, "notes": ["It came from the search at a single site, whose runs are in that one's record.", "The film doesn't go back once this form is undone, but in r²SCAN stays 0.57 eV over where it began, which could hide a gain of its own."]}, {"hydrogen_is": "a hydroxyl", "hydrogen": [{"nearest_O_Å": 0.976, "next_O_Å": 1.93, "between_those_O_Å": 2.78, "nearest_O's_metals": "Ga at 2.01 Å (5 O), In at 2.34 Å (6 O), In at 2.37 Å (5 O), Zn at 2.46 Å (5 O)", "Bader_charge_e": 0.58}], "trapped_electrons": {"of_the_highest_filled_level": "In with 4 O has 23% (and gains 0.67 e), In with 5 O has 9% (and gains 0.22 e)", "closest_of_those_metals": "In–In at 2.75 Å, against 3.41 in the perfect film"}, "H's_wavenumbers_cm⁻¹": [3495, 999, 749], "film's_change": {"furthest_move": "In by 0.97 Å", "move_over_0.5_Å": "2 In, 5 O and 1 Zn", "bonds_broken": "3 In–O and 1 Zn–O", "bonds_made": "3 In–O and 1 Zn–O"}, "atoms_within_3.5_Å_xyz": "H 0.00 0.00 0.00; O 0.22 0.55 -0.78; O 0.26 -0.21 1.90; Zn 1.43 1.22 1.25; Ga -1.53 -0.05 2.05; Ga -0.67 2.35 -0.80; In 1.88 -0.87 -1.63; In -1.30 -0.25 -2.42; O 2.76 0.15 0.23; O 0.10 -1.81 -2.10; O 0.27 2.78 0.82; O -2.21 -1.57 1.24; O -2.13 1.54 -1.61; In -2.61 -2.07 -0.83; O -2.57 1.47 1.79", "formation_energy_eV": {"r²SCAN": 0.7, "HSE06": 0.58, "DD-PBE0": 0.24, "HISS": 0.38, "HSE06, relaxed": 0.46}, "notes": ["Here, in r²SCAN and HSE06, the highest filled level lies over the conduction edge or within 0.3 eV of it, so in a larger cell the band may take its electrons.", "The film doesn't go back once this form is undone, but in r²SCAN stays 0.16 eV over where it began, which could hide a gain of its own."]}, {"hydrogen_is": "a hydroxyl", "hydrogen": [{"nearest_O_Å": 0.995, "next_O_Å": 1.64, "between_those_O_Å": 2.62, "nearest_O's_metals": "Zn at 1.94 Å (3 O), Zn at 2.09 Å (5 O), In at 2.39 Å (6 O)", "Bader_charge_e": 0.61}], "trapped_electrons": {"of_the_highest_filled_level": "Zn with 3 O has 16% (and gains 0.43 e), In with 4 O has 15% (and gains 0.55 e)", "closest_of_those_metals": "Zn–In at 2.55 Å, against 3.60 in the perfect film"}, "H's_wavenumbers_cm⁻¹": [3082, 1170, 987], "film's_change": {"furthest_move": "Zn by 1.43 Å", "move_over_0.5_Å": "2 Zn, 5 O and 1 In", "bonds_broken": "3 In–O, 2 Ga–O and 3 Zn–O", "bonds_made": "3 In–O and 3 Zn–O"}, "atoms_within_3.5_Å_xyz": "H 0.00 0.00 0.00; O -0.13 -0.41 -0.90; O 0.15 0.96 1.32; Zn -2.03 -0.17 -1.23; Zn 1.33 2.06 0.11; O -0.51 -2.38 1.06; Ga -1.59 1.57 1.46; In 1.01 -2.47 -0.45; Zn 1.23 0.07 -2.41; O 2.30 -1.36 0.88; In 1.25 -0.60 2.54; O -2.83 0.55 0.44; O 2.53 1.09 -1.13; O 2.25 -1.54 -1.87; Ga 3.33 -0.51 -0.46", "formation_energy_eV": {"r²SCAN": 0.72, "HSE06": 0.53, "DD-PBE0": 0.17, "HISS": 0.22, "HSE06, relaxed": 0.47}, "notes": ["Converging it again in HSE06 moved an atom by 0.7 Å, to another structure, whose energy is the one given.", "The film doesn't go back once this form is undone, but in r²SCAN stays 0.16 eV over where it began, which could hide a gain of its own."]}, {"hydrogen_is": "a hydroxyl", "hydrogen": [{"nearest_O_Å": 0.971, "next_O_Å": 2.44, "between_those_O_Å": 2.94, "nearest_O's_metals": "Zn at 2.08 Å (4 O), In at 2.26 Å (6 O), In at 2.32 Å (6 O)", "Bader_charge_e": 0.57}], "trapped_electrons": {"of_the_highest_filled_level": "Ga with 4 O has 17% (and gains 0.60 e), Zn with 3 O has 16% (and gains 0.42 e)", "closest_of_those_metals": "Ga–Zn at 2.43 Å, against 3.06 in the perfect film"}, "H's_wavenumbers_cm⁻¹": [3668, 856, 692], "film's_change": {"furthest_move": "O by 1.97 Å", "move_over_0.5_Å": "4 O", "bonds_broken": "1 Ga–O and 1 Zn–O", "bonds_made": "2 In–O"}, "atoms_within_3.5_Å_xyz": "H 0.00 0.00 0.00; O -0.69 -0.62 0.29; O 2.12 -1.14 -0.41; Zn -1.93 0.51 1.52; In 0.78 -2.29 0.73; O 2.01 1.58 1.04; O -0.29 -0.74 -2.73; In -1.75 -1.72 -1.45; O -0.54 1.04 2.71; In 1.86 -0.67 -2.43; O 1.66 -1.14 2.48; Zn 0.40 2.60 1.99; O 0.12 3.35 0.13; O -0.26 -3.23 -0.89; Zn -1.51 2.98 -0.74; In 3.25 -0.10 1.09; In 2.05 2.72 -0.63; O -2.72 2.09 0.66", "formation_energy_eV": {"r²SCAN": 0.77, "HSE06": 0.68, "DD-PBE0": 0.34, "HISS": 0.43, "HSE06, relaxed": 0.63}, "notes": ["Here, in r²SCAN, the highest filled level lies over the conduction edge or within 0.3 eV of it, so in a larger cell the band may take its electrons.", "The film doesn't go back once this form is undone, but in r²SCAN stays 0.76 eV over where it began, which could hide a gain of its own."]}], "that_level_with_the_lower_of_H⁻_and_a_hydroxyl_beside_two_trapped_electrons_eV": {"r²SCAN": 1.01, "HSE06": 0.84, "DD-PBE0": 0.48, "HISS": 0.51, "HSE06, relaxed": 0.8}, "methods_agree_on_that_one's_sign": true, "notes": ["The defect was undone at 40 minima of charge +1, and the film gained under 0.05 eV at each.", "At 540 eV, 1 of the search's low minima became the same structure as another, which is counted once."], "run_times": ["rough r²SCAN relaxations of a search, in our DFT code, 177 runs (161 to 162 atoms): 79 to 3,517 s each on 4 vCPUs (AMD EPYC, Intel Xeon).", "r²SCAN single points at the search's sites, with the search for lower states, in our DFT code, 4 runs (162 atoms): 62 to 88 s each on one H200.", "r²SCAN relaxation and single point, in our DFT code, 8 runs (161 to 162 atoms): 11 to 14 s each on one H200.", "single points in HSE06, DD-PBE0, HISS, with the search for lower states, in our DFT code, 19 runs (161 to 162 atoms): 35 to 55 s each on one H200.", "HSE06 relaxation and single point, in our DFT code, 8 runs (161 to 162 atoms): 19 to 23 s each on one H200.", "single points in HSE06, DD-PBE0, HISS, with the search for lower states, in our DFT code, 11 runs (162 atoms): 37 to 60 s each on one H100.", "rough r²SCAN relaxations of a search, in our DFT code (161 atoms): 52 s on 8 vCPUs (AMD EPYC).", "single points in r²SCAN, HSE06, DD-PBE0, HISS, with the search for lower states, in our DFT code (161 atoms): 107 s on one H200.", "single points in HSE06, with the search for lower states, in our DFT code (161 atoms): 33 s on one H200.", "the whole cell's rough r²SCAN force constants, by finite differences, in our DFT code, 17 runs (162 atoms): 109 to 141 s each on one H200.", "r²SCAN saddle search and single point, in our DFT code, 12 runs (162 atoms): 13 to 17 s each on one H200.", "HSE06 saddle search and single point, in our DFT code, 12 runs (162 atoms): 26 to 36 s each on one H200.", "the molecule H₂ in each method, in our DFT code (2 atoms): 104 s on one H200.", "r²SCAN saddle search and single point, in our DFT code, 7 runs (162 atoms): 214 to 692 s each on 8 vCPUs (AMD EPYC, Intel Xeon).", "HSE06 saddle search and single point, in our DFT code, 7 runs (162 atoms): 29 to 36 s each on one H100.", "the whole cell's rough r²SCAN force constants, by finite differences, in our DFT code, 7 runs (162 atoms): 130 to 185 s each on one H100.", "r²SCAN force constants by finite differences, in our DFT code, 7 runs (162 atoms): 11 to 17 s each on one H200.", "r²SCAN relaxation and single point, in our DFT code, 6 runs (161 to 162 atoms): 148 to 318 s each on 8 vCPUs (AMD EPYC, Intel Xeon).", "HSE06 relaxation and single point, in our DFT code, 3 runs (162 atoms): 26 to 44 s each on one H100.", "r²SCAN force constants by finite differences, in our DFT code, 3 runs (162 atoms): 313 to 726 s each on 8 vCPUs (AMD EPYC, Intel Xeon)."]}